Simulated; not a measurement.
{"formula": "Rb2Mg5As4", "space_group": "Cmcm", "property": "point defect", "of": {"defect": "interstitial H"}, "method": {"name": "DD-RSH-CAM supercell at one k-point, with the atoms held where r²SCAN+rVV10 left them after a search in PBEsol, and corrected for its size", "program": "VASP 6.6.1, with our DFT code for the band gap and the permittivities, and pydefect 0.10.1 for the correction", "known_error": "Hydrogen's levels were 0.13 eV from measured ones on average in eight semiconductors."}, "notes": ["Charges from +1 to −1 were calculated, in a supercell of 66 atoms whose images lie 12.2 Å apart. There, at one mean-value k-point, away from Γ, VASP relaxed twelve defect structures with PBEsol, and then, with r²SCAN+rVV10, the best at each charge that the defect held. A relaxation stops, often at its first step in the second functional, once it is predicted to gain under 4 meV more in the first or 8 meV in the second, and that gain is counted. One that runs out of steps may have up to 50 meV left. The size correction (after Kumagai and Oba) uses a static permittivity of 11.1 to 12.8 by axis.", "VASP then ran DD-RSH-CAM on four of the defect's structures and on the perfect cell, with the atoms held. Those are the states that were stable in r²SCAN or might become so, and the hybrid hasn't tested any other charge. The valence-band top is the perfect cell's highest level, moved by r²SCAN's step from its k-point to the true top, and the gap of 2.4 eV is DD-RSH-CAM's by our DFT code. DD-RSH-CAM's share of exact exchange falls from 100% at short range to 14% at long range, which is the inverse of the crystal's electronic permittivity, and is half way between at 0.4 Å.", "Only its likeliest places were calculated, so a lower one may have been missed. Only the nearest neighbours are listed, so longer bonds may be left out.", "The remaining notes are on the crystal's structure and ground state.", "The gap in r²SCAN+rVV10 is typically 20 to 30% too narrow, by our tests."], "values": {"host_band_gap_eV": 2.42, "stable_charges": [1, -1], "transition_levels": [{"charges": "+1/-1", "above_valence_band_eV": 1.39, "below_conduction_band_eV": 1.03}]}, "structure": {"cell": {"a": 12.218, "b": 7.332, "c": 12.309}, "sites": [["Rb", "8e", 0.2123, 0, 0], ["Mg", "4c", 0, 0.0061, 0.25], ["Mg", "8f", 0, 0.3588, 0.6093], ["Mg", "8g", 0.1441, 0.3741, 0.25], ["As", "8f", 0, 0.2726, 0.0964], ["As", "8g", 0.1567, 0.7452, 0.25]], "relaxed_in": "r²SCAN+rVV10", "starting_structure": "a guess, made by putting other elements into another crystal's structure, and relaxing or resizing it with learned potentials"}, "ground_state": {"method": "r²SCAN+rVV10", "program": "our DFT code", "energy_above_hull_meV_per_atom": 0, "magnetic_order": "none"}, "notes_on_the_results": {"notes": ["As the Fermi level rises through the gap, the defect's charge goes from +1 to −1. (+1/−1) lies 1.39 eV above the valence-band top and 1.03 eV below the conduction-band bottom. It takes more than one electron at once (negative U), and there the charge 0 lies 0.50 eV higher.", "Counting from the valence-band top, the study from r²SCAN+rVV10's energies, in HSE06's gap of 2.1 eV, has (+1/−1) at 1.13 eV. That puts (+1/−1) 0.98 eV below HSE06's conduction-band bottom.", "At a charge of +1, it has 1 As at 1.56 Å. At a charge of −1, it has 2 Mg at 1.83 Å."]}, "run_times": {"this_property": ["Our DFT code, r²SCAN DFPT permittivity and Born charges with their ground state (22 atoms, 32 k-points, further k-points of its own for the field's response): 2.7 min on 16 vCPUs (Intel Xeon).", "Our DFT code, RPA@r²SCAN dielectric matrix at one q-point with its ground state (22 atoms, 3 k-points, 2,300 empty bands, 100 eV screening cutoff): 7.8 min on 16 vCPUs (Intel Xeon).", "Our DFT code, DD-RSH-CAM single point (22 atoms, 24 k-points): 2.8 min on 32 vCPUs (Intel Xeon).", "Our DFT code, DD-RSH-CAM's screened stand-in single point with band energies (22 atoms, 24 k-points, bands at 2 k-points): 3.4 min on 32 vCPUs (Intel Xeon).", "Our DFT code, r²SCAN single point (22 atoms, 16 k-points): 16 s on 4 vCPUs (Intel Xeon).", "Our DFT code, r²SCAN single point (22 atoms, 81 k-points): 9 s on 16 vCPUs (AMD EPYC).", "Our DFT code, r²SCAN single point with band energies, 2 runs (22 atoms, 16 k-points): 6 s (bands at 17 k-points) and 18 s (bands at 43 k-points) on 16 vCPUs.", "Our DFT code, r²SCAN single point with band energies, 2 runs (22 atoms): 28 s (16 k-points, bands at 8 k-points) and 37 s (32 k-points, bands at 4 k-points) on 4 vCPUs (Intel Xeon).", "Our DFT code, HSE06 single point with band energies (22 atoms, 24 k-points, bands at 1 k-point): 1.9 min on 32 vCPUs (Intel Xeon).", "Our DFT code, r²SCAN DFPT Γ-point phonons, permittivity and Born charges with their ground state (22 atoms, 32 k-points, further k-points of its own for the field's response): 2.5 min on 16 vCPUs (AMD EPYC).", "pydefect, finite-size charge corrections, 18 runs: 2 to 3 s each on 4 vCPUs, summing to 43 s.", "Its runs, timed or not, include those on the perfect crystal, and the semilocal search for the defect's structures."]}}